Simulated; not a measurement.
{"formula": "YScPd2Ga2", "space_group": "P-3m1", "property": "optical response and colour of a metal", "method": {"name": "r²SCAN", "program": "dft", "known_error": "In our tests on 21 metals, its reflectance near 633 nm missed the measured one by 4 percentage points in the median, but by 19 to 28 in copper, TiN and AuAl₂, and in an earlier test by 38 in VN."}, "notes": ["The spectrum is that of independent particles, without local fields or spin–orbit coupling. The free electrons' damping isn't calculated, but taken as 0.1 eV. The transitions between bands are smeared by 0.1 eV, and their lifetimes, which would smooth peaks and dips, are left out.", "A reflectance is a flat surface's at normal incidence, and the colour is that of its mirror reflection in daylight. They and ε are means over polarisations. The film is free-standing and has that mean ε, and the sunlight is AM1.5G. The sphere is far smaller than the wavelength, and a value for a range is a mean over photon energy. The dip is the lowest clear local minimum from 390 to 750 nm, and its place is only rough.", "The lowest plasmon is taken as the first energy at which ε₁ rises through zero with an ε₂ under 2, or under 5 if that zero is sharp. The strongest peak of energy loss can lie far higher."], "structure": {"cell": {"a": 4.413, "c": 6.626}, "sites": [["Y", "1a", 0, 0, 0], ["Sc", "1b", 0, 0, 0.5], ["Pd", "2d", "1/3", "2/3", 0.2832], ["Ga", "2d", "1/3", "2/3", 0.7182]], "relaxed_in": "r²SCAN", "starting_structure": "a calculated one from the Alexandria database"}, "values": {"unscreened_plasma_energy_of_free_electrons_eV": 4.79, "least_unscreened_plasma_energy_over_polarisations_eV": 4.56, "polarisation_of_plasmon_and_onset": "along c", "lowest_plasmon_eV": 6.8, "interband_onset_eV": null, "reflectance_percent": {"450 nm": 43, "550 nm": 47, "633 nm": 53, "650 nm": 55}, "permittivity_at_633_nm": {"ε1": -3.5, "ε2": 12}, "dip_in_reflectance": {"wavelength_nm": 490, "reflectance_percent": 39}, "interband_ε2": {"0.5 eV": 64, "0.75 eV": 28, "1 eV": 24, "1.25 eV": 23, "1.5 eV": 15, "2 eV": 12, "3 eV": 8.9, "5 eV": 7.6}, "plasmonic_quality_−ε1/ε2_at_633_nm": 0.29, "colour_CIELAB": {"L*": 74, "a*": 6, "b*": 6, "C*": 8}, "sunlight_absorbed_by_an_opaque_piece_percent": 41, "daylight_through_a_10_nm_film_percent": 40, "width_of_hyperbolic_range_eV": 0.0, "absorption_of_a_small_sphere_in_water_um2_per_um3": {"400 to 700 nm": 23, "700 to 1350 nm": 6.8}, "mean_interband_ε2_from_800_to_2500_nm": 28}, "ground_state": {"method": "r²SCAN", "program": "dft", "energy_above_hull_meV_per_atom": 8, "magnetic_order": "none"}, "notes_on_the_results": {"notes": ["The free electrons' plasma energy is 4.79 eV (4.6 across c and 5.2 along c). The plasmon is given for light polarised along c, where the crystal conducts best. That polarisation's ε₁ first rises through zero at 5.22 eV, but with an ε₂ of 5.2 that is too damped to count as a plasmon. The lowest zero that is sharp, or has little loss, is the plasmon at 6.80 eV. By axis, the lowest plasmons are: none under 8 eV (a zero at 2.35 eV is too damped) across c and 6.80 eV (a zero at 5.22 eV is too damped) along c.", "Up to 8 eV, the mean ε₂ of the transitions between bands has a local peak of 10 at 4.2 eV. For light polarised along c, the ε₂ of the transitions between bands is already over 1 at 0.3 eV, the lowest energy that is looked at, so no onset is given. A clear window, in which it stays under 1 just above the plasmon, is looked for only where the plasmon lies under 5 eV.", "At 633 nm, depending on the polarisation, it reflects 51% across c and 56% along c, a contrast of 5 points.", "Between 0.5 and 5 eV, a small sphere of it in water absorbs with its most prominent peak at 2.32 eV, where its cross-section for each volume is 26 μm² per μm³ and ε is −0.50 + 7.1i for the polarisation that absorbs most. By 5 eV that cross-section has risen further, to 62. The sphere's plasmon needs ε₁ near −3.5 and a small ε₂.", "From 2.36 eV to 4.58 eV, ε₁ is negative for one polarisation and positive for another, and that is the widest of several such stretches. But to count as hyperbolic it has to be larger in size than ε₂ in both, and no such range is 0.05 eV wide. Within that stretch it comes nearest at 2.72 eV, where ε is 2.8 + 9.5i across c and −3.5 + 12i along c."]}, "run_times": {"this_property": ["r²SCAN single point with independent-particle optics (6 atoms, 700 k-points, 98 bands, k·p interpolation between the k-points): 58 s on 4 vCPUs (AMD EPYC)."]}}